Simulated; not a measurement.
{"formula": "Zr4In2CO", "space_group": "P-3m1", "property": "optical response and colour of a metal", "method": {"name": "r²SCAN", "program": "dft", "known_error": "In our tests on 21 metals, its reflectance near 633 nm missed the measured one by 4 percentage points in the median, but by 19 to 28 in copper, TiN and AuAl₂, and in an earlier test by 38 in VN."}, "notes": ["The spectrum is that of independent particles, without local fields or spin–orbit coupling. The free electrons' damping isn't calculated, but taken as 0.1 eV. The transitions between bands are smeared by 0.1 eV, and their lifetimes, which would smooth peaks and dips, are left out.", "A reflectance is a flat surface's at normal incidence, and the colour is that of its mirror reflection in daylight. They and ε are means over polarisations. The film is free-standing and has that mean ε, and the sunlight is AM1.5G. The sphere is far smaller than the wavelength, and a value for a range is a mean over photon energy. The dip is the lowest clear local minimum from 390 to 750 nm, and its place is only rough.", "The lowest plasmon is taken as the first energy at which ε₁ rises through zero with an ε₂ under 2, or under 5 if that zero is sharp. The strongest peak of energy loss can lie far higher. Over 8 eV ε₁ often grazes zero, so the plasmon can be many eV wide, and another zero could have counted. Its energy hasn't been tested against measurement."], "values": {"unscreened_plasma_energy_of_free_electrons_eV": 2.88, "least_unscreened_plasma_energy_over_polarisations_eV": 2.03, "polarisation_of_plasmon_and_onset": "across c", "lowest_plasmon_eV": 14.47, "interband_onset_eV": null, "reflectance_percent": {"450 nm": 52, "550 nm": 55, "633 nm": 51, "650 nm": 52}, "permittivity_at_633_nm": {"ε1": 1.1, "ε2": 17}, "dip_in_reflectance": {"wavelength_nm": 610, "reflectance_percent": 50}, "interband_ε2": {"0.5 eV": 60, "0.75 eV": 41, "1 eV": 37, "1.25 eV": 33, "1.5 eV": 29, "2 eV": 17, "3 eV": 11, "5 eV": 11}, "colour_CIELAB": {"L*": 78, "a*": -3, "b*": 1, "C*": 3}, "sunlight_absorbed_by_an_opaque_piece_percent": 43, "daylight_through_a_10_nm_film_percent": 23, "width_of_hyperbolic_range_eV": 0.0, "absorption_of_a_small_sphere_in_water_um2_per_um3": {"400 to 700 nm": 17, "700 to 1350 nm": 4.6}, "mean_interband_ε2_from_800_to_2500_nm": 38}, "structure": {"cell": {"a": 3.325, "c": 14.933}, "sites": [["Zr", "2d", "1/3", "2/3", 0.0838], ["Zr", "2d", "1/3", "2/3", 0.4144], ["In", "2d", "1/3", "2/3", 0.7482], ["C", "1a", 0, 0, 0], ["O", "1b", 0, 0, 0.5]], "relaxed_in": "r²SCAN", "starting_structure": "a calculated one from the Open Quantum Materials Database"}, "ground_state": {"method": "r²SCAN", "program": "dft", "energy_above_hull_meV_per_atom": 100, "magnetic_order": "none"}, "notes_on_the_results": {"notes": ["The free electrons' plasma energy is 2.88 eV (3.2 across c and 2.0 along c). The plasmon is given for light polarised across c, where the crystal conducts best. That polarisation's ε₁ first rises through zero at 0.62 eV, but with an ε₂ of 49 that is too damped to count as a plasmon. The lowest zero that is sharp, or has little loss, is the plasmon at 14.47 eV.", "Up to 8 eV, the mean ε₂ of the transitions between bands has local peaks of 65 at 0.4 eV and 13 at 4.7 eV. For light polarised across c, the ε₂ of the transitions between bands is already over 1 at 0.3 eV, the lowest energy that is looked at, so no onset is given. A clear window, in which it stays under 1 just above the plasmon, is looked for only where the plasmon lies under 5 eV.", "At 633 nm, by axis, ε is −1.3 + 17i across c and 5.9 + 18i along c. Depending on the polarisation, it reflects 52% across c and 48% along c, a contrast of 4 points.", "The absorption of a small sphere of it in water has no strong, clear peak between 0.5 and 5 eV, but rises to 48 μm² per μm³ by 5 eV. The sphere's plasmon needs ε₁ near −3.5 and a small ε₂.", "From 1.27 eV to 2.00 eV, ε₁ is negative for one polarisation and positive for another, and that is the widest of several such stretches. But to count as hyperbolic it has to be larger in size than ε₂ in both, and no such range is 0.05 eV wide. Within that stretch it comes nearest at 1.58 eV, where ε is −6.2 + 29i across c and 7.1 + 29i along c."]}, "run_times": {"this_property": ["r²SCAN single point with independent-particle optics (8 atoms, 441 k-points, 107 bands, k·p interpolation between the k-points): 59 s on 4 vCPUs (Intel Xeon)."]}}